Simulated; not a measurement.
{"formula": "LaMgPtGe2", "space_group": "I-4m2", "property": "relaxed structure and formation energy", "method": {"name": "r²SCAN", "program": "our DFT code", "known_error": "On alloys and other crystals with few anions or none in our tests, it missed measured formation enthalpies by 0.05 eV per atom and volumes by 1.5% on average. Its competing phases and elements may have used any of our builds. Put on one zero, their energies agreed within 0.13 meV per atom in nine of ten, but about one magnetic run in fifty ended in another state."}, "notes": ["A learned potential took the relaxation's first steps, and DFT finished it. No distortion of lower symmetry was looked for, except any that an order of spins or orbitals brings, so the crystal may be unstable against one.", "The values with spin–orbit coupling rest on a further run, with no atom moved. All the others leave it out. In our tests on six compounds, our DFT code and VASP differed by 0.01 eV per atom on average in the coupling's effect on the formation energy.", "The hull is built from a list of measured and predicted phases of these elements, in the same method. Most of those were relaxed by a learned potential and then loosely by DFT, which in a few left the potential's cell as it was.", "In our tests the cohesive energies of 22 transition metals missed by 0.4 eV per atom on average, and a compound carries its elements' errors in proportion.", "The states at the Fermi level are averaged over about 0.1 eV.", "The formation energy is relative to double hcp La, hcp Mg, fcc Pt and diamond Ge.", "Our list of phases has no other structure of this formula, so none was compared."], "structure": {"cell": {"a": 4.254, "c": 11.072}, "sites": [["La", "2a", 0, 0, 0], ["Mg", "2c", 0, 0.5, 0.25], ["Pt", "2d", 0, 0.5, 0.75], ["Ge", "4e", 0, 0, 0.387]], "relaxed_in": "r²SCAN", "before_relaxation": {"source": "a guess, made by putting other elements into another crystal's structure, and relaxing or resizing it with learned potentials", "space_group": "I-4m2", "cell": {"a": 4.229, "c": 11.191}, "sites": [["La", "2a", 0, 0, 0], ["Mg", "2c", 0, 0.5, 0.25], ["Pt", "2d", 0, 0.5, 0.75], ["Ge", "4e", 0, 0, 0.388]]}}, "values": {"formation_energy_eV_per_atom": -0.894, "energy_above_hull_meV_per_atom": 0, "cohesive_energy_eV_per_atom": 4.71, "band_gap_eV": 0.0, "states_at_fermi_level_per_eV_per_atom": 0.26, "unenhanced_sommerfeld_coefficient_mJ_per_K2_per_mol_of_atoms": 0.61, "density_g_per_cm3": 8.35, "volume_Å3_per_atom": 20.03, "magnetic_order": "none", "formation_energy_with_spin_orbit_eV_per_atom": -0.883, "band_gap_with_spin_orbit_eV": 0.0, "states_at_fermi_level_with_spin_orbit_per_eV_per_atom": 0.26, "dimensions_of_bonding": 3, "is_polar": false, "nearest_neighbours_Å": {"Ge–Ge": 2.5, "Mg–Ge": 2.61, "Pt–Ge": 2.61, "La–Ge": 3.26}, "neighbours": {"La": "8 Ge at 3.26 Å, 4 Mg at 3.49 Å and 4 Pt at 3.49 Å", "Mg": "4 Ge at 2.61 Å, 4 Pt at 3.01 Å and 4 La at 3.49 Å", "Pt": "4 Ge at 2.61 Å, 4 Mg at 3.01 Å and 4 La at 3.49 Å", "Ge": "1 Ge at 2.50 Å, 2 Mg at 2.61 Å, 2 Pt at 2.61 Å and 4 La at 3.26 Å"}, "lowest_mixture_of_other_formulas": [{"formula": "La2PtGe3", "space_group": "Fmmm", "share_of_atoms": 0.343, "formation_energy_eV_per_atom": -1.054, "structure_is_from": "Alexandria"}, {"formula": "LaPtGe2", "space_group": "Cmcm", "share_of_atoms": 0.343, "formation_energy_eV_per_atom": -1.011, "structure_is_by_analogy": true}, {"formula": "Mg2Ge", "space_group": "Fm-3m", "share_of_atoms": 0.171, "formation_energy_eV_per_atom": -0.351, "structure_is_from": "the Materials Project"}, {"formula": "Mg3Pt2", "space_group": "C2/c", "share_of_atoms": 0.143, "formation_energy_eV_per_atom": -0.82, "structure_is_from": "our own calculations"}], "energy_above_that_mixture_meV_per_atom": -8}, "notes_on_the_results": {"notes": ["The relaxed crystal is itself among the listed phases, one built by analogy with a form of LaMgPdGe₂.", "No lower state came from starting with parallel spins."]}, "run_times": {"relaxation_and_ground_state": ["The learned potential PET-MAD, first guess at the structure, which DFT may not use (5 atoms): 11 s on 4 vCPUs (AMD EPYC).", "Our DFT code, r²SCAN single point, 5 runs (5 atoms): from 9 s (400 k-points, light settings) to 16 s (864 k-points) on 4 vCPUs (AMD EPYC), summing to 59 s.", "Our DFT code, r²SCAN relaxation (5 atoms, 400 k-points, 5 steps): 16 s on 4 vCPUs (AMD EPYC).", "Our DFT code, r²SCAN single point with band energies (5 atoms, 512 k-points, bands at 187 k-points): 29 s on 4 vCPUs (AMD EPYC).", "Our DFT code, r²SCAN single point with density of states (5 atoms, 243 k-points, 1,944-point k-mesh for the density of states): 15 s on 4 vCPUs (AMD EPYC).", "Our DFT code, r²SCAN+SOC single point with density of states (5 atoms, 243 k-points, 1,944-point k-mesh for the density of states): 18 s on 16 vCPUs (AMD EPYC).", "Together these used 13 vCPU-minutes."]}}